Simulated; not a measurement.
{"formula": "Cs6AuH5", "space_group": "C2/m", "property": "refractive index and optical absorption", "method": {"name": "r²SCAN+rVV10 by independent particles, moved to HSE06's gap, without excitons, local fields, phonons or spin–orbit coupling", "program": "dft", "known_error": "In our tests on 54 crystals with direct gaps over 1.2 eV, it missed the refractive index measured below the gap by 3% on average, while Abbe numbers were about a quarter too high, and absorption near the edge was often only half the measured."}, "notes": ["The onsets share the error of HSE06's gap. In our tests on 150 semiconductors to which it gave 1 to 4 eV, HSE06 missed the measured gap by 0.3 eV on average, and was up to about 1 eV too narrow in ionic ones.", "The remaining notes are on the crystal's structure and ground state.", "The gap in r²SCAN+rVV10 is typically 20 to 30% too narrow, by our tests."], "structure": {"cell": {"a": 7.932, "b": 13.709, "c": 7.894, "beta": 109.65}, "sites": [["Cs", "4i", 0.267, 0, 0.7304], ["Cs", "8j", 0.2308, 0.3199, 0.7411], ["Au", "2a", 0, 0, 0], ["H", "2d", 0, 0.5, 0.5], ["H", "4g", 0, 0.3316, 0], ["H", "4h", 0, 0.1622, 0.5]], "relaxed_in": "r²SCAN+rVV10", "starting_structure": "a calculated one from the Alexandria database"}, "values": {"refractive_index_at_long_wavelengths": 1.81, "electronic_permittivity": 3.29, "refractive_index_at_589_nm": 1.91, "birefringence_at_long_wavelengths": 0.001, "birefringence_at_589_nm": 0.002, "abbe_number": 8.9, "onset_of_direct_absorption_at_1_per_μm_eV": 2.9, "onset_above_band_gap_eV": 0.01, "onset_of_direct_absorption_at_10_per_μm_eV": 3.49, "direct_absorption_at_589_nm_per_μm": 0, "efficiency_of_an_ideal_solar_cell_0.5_μm_thick_by_direct_absorption_percent": 5.8}, "ground_state": {"method": "r²SCAN+rVV10", "program": "dft", "energy_above_hull_meV_per_atom": 37, "magnetic_order": "none"}, "notes_on_the_results": {"notes": ["Every transition is moved up by 0.60 eV, which makes the least direct gap 2.89 eV, as in HSE06. That is also its band gap, to within 0.02 eV.", "The transition across r²SCAN+rVV10's least direct gap, at Γ, is allowed: its Kane energy 2|p|²/m is 1.36 eV, as a mean over polarisations.", "The polarisations' onsets lie close together: their spread, from where one reaches 1 per μm to where all do, is 0.01 eV.", "Up to 10 eV, the mean ε₂, smoothed by 0.1 eV, has peaks of 2.6 at 4.2 eV, 2.8 at 5.3 eV and 3.5 at 6.1 eV.", "Sunlight (AM1.5G) offers 2.5 mA/cm² above the band gap of 2.88 eV, of which a film 500 nm thick on a mirror, with no reflection at its front, absorbs 2.4. With only the radiative loss of a perfect absorber with that gap, a film's efficiency would be 5.8%."]}, "run_times": {"this_property": ["HSE06 single point with band energies (12 atoms, 3×3×3 k-mesh, bands at 3 k-points): 22 s on 16 vCPUs (Intel Xeon).", "r²SCAN+rVV10 single point with independent-particle optics (12 atoms, 36 k-points, 109 bands, k·p interpolation between the k-points): 98 s on 4 vCPUs (Intel Xeon).", "r²SCAN+rVV10 single point with independent-particle optics (12 atoms, 36 k-points, 1 k-point for the optics, 25 empty bands): 56 s on 4 vCPUs (Intel Xeon).", "Together these used 16 vCPU-minutes."]}}